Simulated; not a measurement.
{"case": "Cl as an interstitial at the interface of Mo(110) on 4H-SiC(0001)", "method": "The results below are calculated by density functional theory, and not measured. Each follows the name of its functional. The learned potential PET-MAD relaxed 243 starting structures. From its lowest, the roomiest holes, forms found in other regions and displacements of the best, r²SCAN in our DFT code (PAW, 500 eV, Gaussian smearing of 0.1 eV) relaxed 42 to 0.02 eV/Å on a shifted 3×2 k-mesh, and gave the listed sites' values on 6×4. The slab has a dipole correction. Its two ends are held, at the distance that PET-MAD's relaxation or else the clean cell gave, unless r²SCAN's stress across it was over 0.3 GPa and so reset that. HSE06, also in our DFT code, ran on the whole cell at r²SCAN's structures. Its value is its difference from r²SCAN on 2×2, added to r²SCAN's. Taking that on 2×2 with another shift instead moves the energies and shifts that are given by up to 0.05 eV. For 4 of HSE06's sites our DFT code warned that a state with a gap or unpaired electrons might lie lower, which wasn't pursued. Band edges are the bulk crystal's in the same functional, placed in the cell by the potential at its atoms. A site has spin only where a moment is given. Nothing has spin–orbit coupling.", "check_against_measurements": "Too few measurements were found to check this method on compounds: r²SCAN missed 5 measured shifts of the barrier, all but one by hydrogen at an unknown density, by 0.06 eV (root mean square), against 0.14 eV for guessing no change. At contacts on Si and Ge the same method failed its checks of both segregation energies and shifts. No measurement tested a segregation or partition energy at a contact on a compound, which site is lowest, the barriers themselves, or any value in HSE06 or at the lower density.", "numerical_checks": "In 24 cases at contacts, r²SCAN single points in VASP came within 0.08 eV of our DFT code's for one segregation energy each and any shift, and a finer k-mesh moved those by up to 0.04 eV. A longer search found no lower site for that energy but for a form of Se in Si that only a dense sheet can take. A slab thinner by a fifth moved four dopants' energies at one contact by up to 0.07 eV from the semiconductor's interior and 0.13 eV from the metal's.", "limits": "This is one ordered interface at 0 K, with one dopant atom in each cell. It has no steps, dislocations, vacancies, clusters or second phases, which can dominate a real sample, and nothing tests whether so much of the dopant would dissolve.", "interface": "Calculated figures here are r²SCAN's, unless another method is named. Mo (bcc, space group Im-3m, with a = 3.15 Å before straining) is laid with its (110) face on 4H-SiC(0001), and its [−1 1 1] direction along the semiconductor's [0 1 −1 0]. The semiconductor has r²SCAN's own lattice, and the contact is strained to fit it, by −2.3% along that direction and −0.3% across it. That leaves it under a mean compression of 4.3 GPa, which a relaxed film lacks. That stress raises a dopant's energy inside the contact by about 0.13 eV for each 5 Å³ that it adds, and does the opposite for one that shrinks the crystal. This orientation was picked because it fits a small cell, and needn't be the one in which a real film grows. The 4H-SiC ends in a plane of 10 Si. The next plane has 12 Mo, and the one over it 12 Mo. The bonds from the semiconductor to the contact, up to 1.2 times the sum of the covalent radii, are 22 Si–Mo of 2.55 to 3.16 Å and 2 C–Mo of 2.66 Å. The slab has 23 Å of the semiconductor under 14 Å of the contact. The contact's far face is held on the strained crystal's sites, and is bare. Hydrogen closes every bond of the semiconductor's far face. A thick or doped crystal would screen the semiconductor's polarisation, but this slab doesn't, so an electron's energy falls by 0.025 eV for each Å of depth. The learned potential PET-MAD searched over where the contact begins and how the two lie, with single atoms of Mo added or removed, and r²SCAN relaxed 4 of its lowest structures. The lowest of those was taken. Short anneals with that potential then found no lower arrangement of the same atoms. The search may have missed a lower structure, and kept only abrupt ones, so any mixing or further reaction of the two crystals is left out. The structure wasn't compared with a measured one.", "definitions": "The segregation energy is that of the cell with Cl on the lowest site found at the interface, less that with it on the lowest found in one side's interior, both as an interstitial. It is negative where the dopant prefers the interface, which reaches from about 2.8 Å under the boundary to 4.6 Å over it. The boundary is the height at which 4H-SiC, below, meets Mo. The energies in sites count from that lowest site at the interface. Every cell is neutral and has one dopant, so in an interior too the dopants form a sheet. Its carriers can pass to the other side, 1 to 2 nm away, so that reference isn't a bulk crystal's at a set Fermi level. The shift is the doped cell's barrier for electrons less the clean cell's, from the electrostatic potential at the deep atoms of each side, so that it includes any band bending in the first 1 to 2 nm. The barrier for holes changes by as much the other way. A barrier lies between the Fermi level and a band edge of bulk 4H-SiC, and is negative where the Fermi level is in that band. Cl was also tried in place of Mo, with DFT only where the potential put that near the lowest. Sites that replace different atoms are compared at the chemical potentials that the crystals SiC and Mo set. It wasn't tried in place of C or Si, where it may lie lower.", "warnings": ["HSE06 had a coarse k-mesh here, on which other contacts' shifts were up to about 0.1 eV off.", "There is no value at a lower density, so how far the results are from a lone dopant's is untested.", "Some of these results are doubtful; see the notes after them."], "dopant_density_in_1e14_per_cm2": 1.22, "segregation_energy_eV": {"from the interior of 4H-SiC": {"r2SCAN": -7.49, "HSE06": null}, "from the interior of Mo": {"r2SCAN": -4.55, "HSE06": -4.97}}, "electron_barrier_shift_eV": {"r2SCAN": -0.33, "HSE06": -0.4}, "lowest_site_at_the_interface": {"relaxed_in": "r2SCAN", "place": "the interface", "sort": "as an interstitial", "height_over_the_boundary_A": -2.0, "neighbours": "2 Si at 2.10 to 2.25 Å", "largest_move_of_another_atom_A": 2.5}, "partition_energy_eV": {"inside Mo less inside 4H-SiC": {"r2SCAN": -2.94, "HSE06": null}}, "barriers_eV": {"r2SCAN": {"clean": {"for electrons": 1.65, "for holes": 0.95}, "doped": {"for electrons": 1.32, "for holes": 1.28}}, "HSE06": {"clean": {"for electrons": 1.95, "for holes": 1.19}, "doped": {"for electrons": 1.55, "for holes": 1.59}}}, "sites": [{"relaxed_in": "r2SCAN", "place": "the interior of 4H-SiC", "sort": "as an interstitial", "height_over_the_boundary_A": -12.9, "neighbours": "1 C at 1.67 Å and 1 Si at 2.02 Å", "largest_move_of_another_atom_A": 0.9, "counts_as_the_interface": false, "energy_eV": {"r2SCAN": 7.51}, "raises_the_upper_ends_levels_against_the_lowers_by_eV": {"r2SCAN": 1.33}}, {"relaxed_in": "r2SCAN", "place": "the interior of 4H-SiC", "sort": "as an interstitial", "height_over_the_boundary_A": -10.3, "neighbours": "1 C at 1.67 Å and 2 Si at 1.99 to 2.25 Å", "largest_move_of_another_atom_A": 0.8, "moment_muB": {"r2SCAN": 0.6}, "counts_as_the_interface": false, "energy_eV": {"r2SCAN": 7.49, "HSE06": null}, "raises_the_upper_ends_levels_against_the_lowers_by_eV": {"r2SCAN": 0.66}}, {"relaxed_in": "r2SCAN", "place": "the interface", "sort": "as an interstitial", "height_over_the_boundary_A": -2.1, "neighbours": "2 Si at 2.09 to 2.25 Å", "largest_move_of_another_atom_A": 2.3, "counts_as_the_interface": true, "energy_eV": {"r2SCAN": 0.02, "HSE06": -0.02}, "electron_barrier_shift_eV": {"r2SCAN": -0.34, "HSE06": -0.4}}, {"relaxed_in": "r2SCAN", "place": "the interface", "sort": "as an interstitial", "height_over_the_boundary_A": -2.0, "neighbours": "2 Si at 2.10 to 2.25 Å", "largest_move_of_another_atom_A": 2.5, "counts_as_the_interface": true, "energy_eV": {"r2SCAN": 0.0, "HSE06": 0.0}, "electron_barrier_shift_eV": {"r2SCAN": -0.33, "HSE06": -0.4}}, {"relaxed_in": "r2SCAN", "place": "the interface", "sort": "as an interstitial", "height_over_the_boundary_A": -1.9, "neighbours": "4 Si at 2.18 to 2.54 Å", "largest_move_of_another_atom_A": 2.6, "counts_as_the_interface": true, "energy_eV": {"r2SCAN": 0.11}, "electron_barrier_shift_eV": {"r2SCAN": -0.46}}, {"relaxed_in": "r2SCAN", "place": "the interface", "sort": "as an interstitial", "height_over_the_boundary_A": 0.3, "neighbours": "1 Si at 2.10 Å and 4 Mo at 2.25 to 2.51 Å", "counts_as_the_interface": true, "energy_eV": {"r2SCAN": 0.24}, "electron_barrier_shift_eV": {"r2SCAN": -0.02}}, {"relaxed_in": "r2SCAN", "place": "the first atomic layer of Mo", "sort": "in place of Mo", "height_over_the_boundary_A": 0.6, "neighbours": "1 Si at 2.18 Å and 3 Mo at 2.54 to 2.62 Å", "replaces_atom": 217, "moved_off_that_site_A": 0.9, "counts_as_the_interface": true, "energy_eV": {"r2SCAN": -1.3, "HSE06": -1.04}, "electron_barrier_shift_eV": {"r2SCAN": -0.1, "HSE06": -0.14}}, {"relaxed_in": "r2SCAN", "place": "the interior of Mo", "sort": "as an interstitial", "height_over_the_boundary_A": 6.7, "neighbours": "7 Mo at 2.17 to 2.88 Å", "counts_as_the_interface": false, "energy_eV": {"r2SCAN": 4.55, "HSE06": 4.97}}, {"relaxed_in": "r2SCAN", "place": "the interior of Mo", "sort": "as an interstitial", "height_over_the_boundary_A": 7.0, "neighbours": "6 Mo at 2.14 to 2.65 Å", "counts_as_the_interface": false, "energy_eV": {"r2SCAN": 4.63}}, {"relaxed_in": "r2SCAN", "place": "the interior of Mo", "sort": "in place of Mo", "height_over_the_boundary_A": 7.6, "neighbours": "5 Mo at 2.43 to 2.77 Å", "replaces_atom": 271, "moved_off_that_site_A": 0.5, "counts_as_the_interface": false, "energy_eV": {"r2SCAN": 1.58}}], "change_in_an_electrons_potential_energy": {"about": "In r²SCAN, with the dopant on that lowest site: the median over the other atoms in slices of 4 Å, against the deep atoms of 4H-SiC.", "height_over_the_boundary_A": [-25, -22, -18, -14, -10, -6, -2, 2, 7, 10, 14], "eV": [0.0, 0.0, 0.0, 0.0, 0.0, 0.02, 0.11, 0.32, 0.33, 0.33, 0.33]}, "why_null": ["For HSE06's segregation energy from 4H-SiC, HSE06's partition energy and an energy in sites: a run gave no sound result."], "structures": {"about": "Cartesian positions in Å, both relaxed in r²SCAN. The doped one has the lowest site at the interface, and began with the dopant in a hole of the clean one. Atoms count from 1.", "cell": [[-1.5388, 7.9959, 0.0], [-9.2329, -5.3306, 0.0], [0.0, 0.0, 53.2807]], "boundary_z": 32.09, "held_atoms": [1, 2, 9, 10, 17, 18, 25, 26, 33, 34, 41, 42, 49, 50, 57, 58, 65, 66, 73, 74, 81, 82, 83, 84, 85, 86, 87, 88, 89, 90, 249, 250, 253, 254, 257, 258, 261, 262, 265, 266, 269, 270, 273, 274, 277, 278, 281, 282, 285, 286, 289, 290, 293, 294], "clean": ["C -7.697 -2.661 7.580", "Si -9.236 -3.549 8.171", "C -9.239 -3.551 10.056", "Si -1.546 0.891 10.691", "C -1.549 0.890 12.583", "Si -9.243 -3.553 13.210", "C -9.246 -3.554 15.096", "Si -7.708 -2.666 15.730", "C -9.236 0.004 7.580", "Si -1.542 4.447 8.171", "C -1.545 4.445 10.056", "Si -3.084 3.556 10.691", "C -3.088 3.555 12.583", "Si -1.549 4.443 13.210", "C -1.552 4.442 15.096", "Si -9.247 0.000 15.730", "C -4.619 -2.661 7.580", "Si -6.158 -3.549 8.171", "C -6.161 -3.551 10.056", "Si -7.701 -4.439 10.691", "C -7.704 -4.441 12.583", "Si -6.166 -3.553 13.210", "C -6.169 -3.554 15.096", "Si -4.630 -2.666 15.730", "C -6.158 0.004 7.580", "Si -7.697 -0.884 8.171", "C -7.700 -0.885 10.056", "Si -9.240 -1.774 10.691", "C -9.243 -1.775 12.583", "Si -7.704 -0.887 13.210", "C -7.707 -0.889 15.096", "Si -6.169 0.000 15.730", "C -7.697 2.670 7.580", "Si -9.236 1.781 8.171", "C -9.239 1.780 10.056", "Si -1.546 6.222 10.691", "C -1.549 6.220 12.583", "Si -9.243 1.778 13.210", "C -9.246 1.777 15.096", "Si -7.708 2.665 15.730", "C -3.081 0.004 7.580", "Si -4.619 -0.884 8.171", "C -4.623 -0.885 10.056", "Si -6.162 -1.774 10.691", "C -6.165 -1.775 12.583", "Si -4.627 -0.887 13.210", "C -4.630 -0.889 15.096", "Si -3.092 0.000 15.730", "C -4.619 2.670 7.580", "Si -6.158 1.781 8.171", "C -6.161 1.780 10.056", "Si -7.701 0.891 10.691", "C -7.704 0.890 12.583", "Si -6.166 1.778 13.210", "C -6.169 1.777 15.096", "Si -4.630 2.665 15.730", "C -0.003 0.004 7.580", "Si -1.542 -0.884 8.171", "C -1.545 -0.885 10.056", "Si -3.084 -1.774 10.691", "C -3.087 -1.775 12.583", "Si -1.549 -0.887 13.210", "C -1.552 -0.889 15.096", "Si -0.014 0.000 15.730", "C -1.542 2.670 7.580", "Si -3.081 1.781 8.171", "C -3.084 1.780 10.056", "Si -4.623 0.891 10.691", "C -4.626 0.890 12.583", "Si -3.088 1.778 13.210", "C -3.091 1.777 15.096", "Si -1.553 2.665 15.730", "C -3.081 5.335 7.580", "Si -4.619 4.447 8.171", "C -4.623 4.445 10.056", "Si -6.162 3.556 10.691", "C -6.165 3.555 12.583", "Si -4.627 4.443 13.210", "C -4.630 4.442 15.096", "Si -3.092 5.330 15.730", "H -7.697 -2.661 6.480", "H -9.236 0.004 6.480", "H -4.619 -2.661 6.481", "H -6.158 0.004 6.480", "H -7.697 2.670 6.480", "H -3.080 0.004 6.480", "H -4.619 2.670 6.480", "H -0.003 0.004 6.480", "H -1.542 2.670 6.480", "H -3.080 5.335 6.480", "C -7.711 -2.667 17.622", "Si -9.251 -3.556 18.250", "C -9.254 -3.557 20.135", "Si -1.561 0.885 20.770", "C -9.250 -0.002 17.622", "Si -1.556 4.440 18.249", "C -1.559 4.439 20.135", "Si -3.099 3.550 20.769", "C -4.634 -2.667 17.622", "Si -6.173 -3.556 18.250", "C -6.176 -3.557 20.135", "Si -7.716 -4.446 20.770", "C -6.172 -0.002 17.622", "Si -7.712 -0.890 18.249", "C -7.715 -0.892 20.135", "Si -9.254 -1.780 20.770", "C -7.711 2.664 17.622", "Si -9.250 1.775 18.249", "C -9.253 1.774 20.134", "Si -1.559 6.216 20.769", "C -3.095 -0.002 17.622", "Si -4.634 -0.890 18.250", "C -4.637 -0.892 20.135", "Si -6.177 -1.781 20.770", "C -4.633 2.664 17.622", "Si -6.173 1.775 18.249", "C -6.176 1.774 20.135", "Si -7.715 0.885 20.769", "C -0.017 -0.002 17.622", "Si -1.556 -0.890 18.250", "C -1.560 -0.892 20.135", "Si -3.099 -1.781 20.770", "C -1.556 2.664 17.622", "Si -3.095 1.775 18.249", "C -3.098 1.774 20.135", "Si -4.638 0.885 20.770", "C -3.095 5.329 17.622", "Si -4.634 4.440 18.249", "C -4.637 4.439 20.134", "Si -6.176 3.550 20.769", "C -1.564 0.883 22.662", "Si -9.259 -3.559 23.288", "C -9.263 -3.559 25.172", "Si -7.720 -2.673 25.801", "C -7.721 -2.675 27.681", "Si -9.258 -3.560 28.313", "C -9.263 -3.564 30.181", "Si -1.560 0.883 30.873", "C -3.102 3.549 22.661", "Si -1.564 4.438 23.287", "C -1.567 4.437 25.172", "Si -9.267 -0.008 25.813", "C -9.273 -0.010 27.709", "Si -1.568 4.435 28.364", "C -1.568 4.438 30.320", "Si -3.141 3.512 30.870", "C -7.719 -4.448 22.661", "Si -7.719 4.435 23.288", "C -7.721 4.431 25.172", "Si -4.647 -2.672 25.806", "C -4.652 -2.674 27.693", "Si -6.192 -3.564 28.325", "C -6.198 -3.562 30.205", "Si -7.749 -4.442 30.877", "C -9.257 -1.781 22.662", "Si -7.719 -0.892 23.290", "C -7.722 -0.892 25.177", "Si -6.182 0.001 25.811", "C -6.183 0.004 27.707", "Si -7.721 -0.900 28.309", "C -7.716 -0.901 30.167", "Si -9.213 -1.796 30.863", "C -1.562 6.214 22.660", "Si -9.257 1.772 23.290", "C -9.260 1.770 25.178", "Si -7.719 2.654 25.816", "C -7.722 2.649 27.718", "Si -9.276 1.768 28.329", "C -9.276 1.772 30.210", "Si -1.589 6.253 30.908", "C -6.181 -1.783 22.662", "Si -4.643 -0.894 23.288", "C -4.647 -0.894 25.172", "Si -3.104 -0.008 25.801", "C -3.105 -0.010 27.681", "Si -4.642 -0.894 28.313", "C -4.647 -0.899 30.181", "Si -6.177 -1.783 30.873", "C -7.718 0.884 22.661", "Si -6.180 1.773 23.287", "C -6.184 1.772 25.172", "Si -4.651 2.657 25.813", "C -4.656 2.655 27.709", "Si -6.185 1.770 28.364", "C -6.185 1.772 30.320", "Si -7.757 0.847 30.870", "C -3.103 -1.782 22.661", "Si -3.102 7.100 23.288", "C -3.105 7.096 25.172", "Si -0.030 -0.007 25.806", "C -0.036 -0.009 27.693", "Si -1.575 -0.899 28.325", "C -1.582 -0.897 30.205", "Si -3.133 -1.777 30.877", "C -4.641 0.884 22.662", "Si -3.103 1.773 23.290", "C -3.106 1.774 25.177", "Si -1.566 2.666 25.811", "C -1.567 2.669 27.707", "Si -3.105 1.765 28.309", "C -3.099 1.764 30.167", "Si -4.596 0.870 30.863", "C -6.178 3.549 22.660", "Si -4.640 4.437 23.290", "C -4.643 4.435 25.178", "Si -3.103 5.319 25.816", "C -3.106 5.314 27.718", "Si -4.659 4.434 28.329", "C -4.659 4.437 30.210", "Si -6.206 3.588 30.908", "Mo -1.473 4.428 33.018", "Mo -1.602 2.906 35.530", "Mo -1.743 1.329 37.760", "Mo -3.778 3.109 33.326", "Mo -3.942 1.534 35.500", "Mo -4.042 -0.011 37.757", "Mo -1.742 1.329 33.383", "Mo -1.859 -0.240 35.517", "Mo -3.527 6.211 37.760", "Mo -10.429 2.262 33.282", "Mo -1.353 5.985 35.481", "Mo -1.485 4.436 37.748", "Mo -6.089 1.762 33.018", "Mo -6.219 0.240 35.530", "Mo -6.360 -1.336 37.760", "Mo -4.055 0.002 33.299", "Mo -4.163 -1.574 35.537", "Mo -5.831 4.874 37.748", "Mo -3.521 6.271 33.286", "Mo -3.633 4.669 35.456", "Mo -3.793 3.099 37.756", "Mo -8.395 0.443 33.326", "Mo -8.558 -1.131 35.500", "Mo -8.658 -2.676 37.757", "Mo -6.358 -1.336 33.383", "Mo -6.475 -2.906 35.517", "Mo -8.143 3.546 37.760", "Mo -5.970 3.320 35.481", "Mo -6.101 1.771 37.748", "Mo -8.672 -2.663 33.299", "Mo -8.780 -4.239 35.537", "Mo -10.447 2.209 37.748", "Mo -8.138 3.605 33.286", "Mo -8.249 2.004 35.456", "Mo -8.410 0.434 37.756", "Mo -5.813 4.927 33.282", "Mo -1.866 -0.235 40.011", "Mo -3.538 6.211 42.269", "Mo -3.669 4.653 44.526", "Mo -3.797 3.098 46.781", "Mo -4.178 -1.560 40.018", "Mo -5.845 4.876 42.271", "Mo -5.977 3.320 44.526", "Mo -6.105 1.765 46.781", "Mo -3.663 4.655 40.007", "Mo -3.794 3.100 42.270", "Mo -3.925 1.543 44.526", "Mo -4.054 -0.012 46.781", "Mo -1.611 2.878 40.013", "Mo -1.744 1.324 42.272", "Mo -1.874 -0.234 44.526", "Mo -3.541 6.207 46.781", "Mo -6.482 -2.900 40.011", "Mo -8.154 3.546 42.269", "Mo -8.285 1.987 44.526", "Mo -8.414 0.432 46.781", "Mo -5.971 3.323 40.016", "Mo -6.103 1.769 42.268", "Mo -6.234 0.210 44.526", "Mo -6.362 -1.344 46.781", "Mo -3.922 1.549 40.010", "Mo -4.051 -0.012 42.269", "Mo -4.182 -1.566 44.526", "Mo -5.849 4.875 46.781", "Mo -8.795 -4.226 40.018", "Mo -10.461 2.210 42.271", "Mo -1.361 5.985 44.526", "Mo -1.489 4.431 46.781", "Mo -8.280 1.990 40.007", "Mo -8.410 0.434 42.270", "Mo -8.542 -1.122 44.526", "Mo -8.670 -2.677 46.781", "Mo -6.227 0.213 40.013", "Mo -6.360 -1.341 42.272", "Mo -6.490 -2.899 44.526", "Mo -8.157 3.542 46.781", "Mo -1.354 5.988 40.016", "Mo -1.487 4.435 42.268", "Mo -1.617 2.876 44.526", "Mo -1.745 1.321 46.781", "Mo -8.539 -1.116 40.010", "Mo -8.667 -2.677 42.269", "Mo -8.798 -4.232 44.526", "Mo -10.465 2.209 46.781"], "doped": ["C -7.697 -2.661 7.374", "Si -9.236 -3.549 7.964", "C -9.237 -3.555 9.849", "Si -1.543 0.886 10.484", "C -1.544 0.881 12.375", "Si -9.238 -3.562 13.003", "C -9.239 -3.568 14.888", "Si -7.700 -2.680 15.523", "C -9.236 0.004 7.374", "Si -1.542 4.447 7.964", "C -1.543 4.441 9.849", "Si -3.082 3.551 10.484", "C -3.083 3.546 12.375", "Si -1.544 4.433 13.003", "C -1.545 4.428 14.888", "Si -9.239 -0.015 15.522", "C -4.619 -2.661 7.374", "Si -6.158 -3.549 7.964", "C -6.159 -3.555 9.849", "Si -7.698 -4.445 10.484", "C -7.699 -4.450 12.375", "Si -6.160 -3.562 13.003", "C -6.161 -3.568 14.888", "Si -4.623 -2.680 15.522", "C -6.158 0.004 7.374", "Si -7.697 -0.884 7.964", "C -7.698 -0.890 9.849", "Si -9.237 -1.779 10.484", "C -9.238 -1.785 12.375", "Si -7.699 -0.897 13.003", "C -7.700 -0.902 14.888", "Si -6.162 -0.015 15.522", "C -7.697 2.670 7.374", "Si -9.236 1.781 7.964", "C -9.237 1.776 9.849", "Si -1.543 6.217 10.484", "C -1.544 6.211 12.375", "Si -9.238 1.768 13.003", "C -9.239 1.763 14.888", "Si -7.700 2.650 15.522", "C -3.081 0.005 7.374", "Si -4.619 -0.884 7.964", "C -4.620 -0.890 9.849", "Si -6.159 -1.779 10.484", "C -6.160 -1.785 12.375", "Si -4.622 -0.897 13.003", "C -4.623 -0.902 14.888", "Si -3.084 -0.015 15.522", "C -4.619 2.670 7.374", "Si -6.158 1.781 7.964", "C -6.159 1.775 9.849", "Si -7.698 0.886 10.484", "C -7.699 0.881 12.375", "Si -6.160 1.768 13.003", "C -6.161 1.763 14.888", "Si -4.623 2.650 15.522", "C -0.003 0.004 7.374", "Si -1.542 -0.884 7.964", "C -1.543 -0.890 9.849", "Si -3.082 -1.779 10.484", "C -3.083 -1.785 12.375", "Si -1.544 -0.897 13.003", "C -1.545 -0.902 14.888", "Si -0.007 -0.015 15.523", "C -1.542 2.670 7.374", "Si -3.081 1.781 7.964", "C -3.082 1.775 9.849", "Si -4.621 0.886 10.484", "C -4.621 0.881 12.375", "Si -3.083 1.768 13.003", "C -3.084 1.763 14.888", "Si -1.545 2.650 15.523", "C -3.081 5.335 7.374", "Si -4.619 4.447 7.964", "C -4.620 4.441 9.849", "Si -6.159 3.551 10.484", "C -6.160 3.546 12.375", "Si -4.622 4.434 13.003", "C -4.623 4.428 14.888", "Si -3.084 5.316 15.522", "H -7.697 -2.661 6.274", "H -9.236 0.004 6.274", "H -4.619 -2.661 6.274", "H -6.158 0.004 6.274", "H -7.697 2.670 6.274", "H -3.080 0.004 6.274", "H -4.619 2.670 6.274", "H -0.003 0.004 6.274", "H -1.542 2.670 6.274", "H -3.080 5.335 6.274", "C -7.702 -2.686 17.414", "Si -9.241 -3.575 18.042", "C -9.242 -3.580 19.928", "Si -1.549 0.861 20.562", "C -9.240 -0.020 17.414", "Si -1.547 4.421 18.041", "C -1.548 4.416 19.927", "Si -3.087 3.526 20.561", "C -4.624 -2.686 17.414", "Si -6.163 -3.575 18.042", "C -6.164 -3.581 19.928", "Si -7.704 -4.469 20.561", "C -6.163 -0.020 17.414", "Si -7.702 -0.910 18.041", "C -7.703 -0.915 19.927", "Si -9.242 -1.804 20.562", "C -7.702 2.645 17.414", "Si -9.241 1.756 18.041", "C -9.242 1.751 19.926", "Si -1.548 6.193 20.559", "C -3.085 -0.020 17.414", "Si -4.624 -0.910 18.041", "C -4.626 -0.915 19.926", "Si -6.164 -1.804 20.561", "C -4.624 2.645 17.413", "Si -6.163 1.756 18.041", "C -6.164 1.751 19.925", "Si -7.703 0.862 20.559", "C -0.008 -0.020 17.414", "Si -1.547 -0.910 18.042", "C -1.549 -0.915 19.927", "Si -3.088 -1.805 20.562", "C -1.546 2.645 17.414", "Si -3.085 1.756 18.042", "C -3.087 1.750 19.927", "Si -4.626 0.860 20.561", "C -3.085 5.310 17.414", "Si -4.624 4.421 18.041", "C -4.625 4.416 19.925", "Si -6.162 3.526 20.561", "C -1.552 0.854 22.455", "Si -9.247 -3.587 23.079", "C -9.250 -3.592 24.975", "Si -7.682 -2.692 25.563", "C -7.685 -2.699 27.448", "Si -9.253 -3.595 27.784", "C -8.092 -4.252 32.218", "Si -2.108 0.582 31.081", "C -3.088 3.521 22.452", "Si -1.552 4.414 23.077", "C -1.555 4.414 24.960", "Si -9.249 -0.047 25.609", "C -9.252 -0.051 27.501", "Si -1.539 4.412 28.208", "C -1.532 4.435 30.140", "Si -3.093 3.476 30.759", "C -7.705 -4.475 22.455", "Si -7.700 4.406 23.075", "C -7.696 4.398 24.956", "Si -4.620 -2.704 25.603", "C -4.619 -2.712 27.482", "Si -6.144 -3.598 28.107", "C -6.128 -3.580 29.975", "Si -7.459 -4.619 30.624", "C -9.244 -1.808 22.455", "Si -7.703 -0.917 23.077", "C -7.703 -0.917 24.960", "Si -6.166 -0.033 25.617", "C -6.173 -0.039 27.514", "Si -7.714 -0.928 28.141", "C -7.676 -0.922 30.000", "Si -9.132 -1.304 31.108", "C -1.550 6.189 22.450", "Si -9.241 1.741 23.077", "C -9.240 1.731 24.963", "Si -7.701 2.621 25.607", "C -7.704 2.616 27.503", "Si -9.243 1.720 28.118", "C -9.259 1.703 29.990", "Si -1.606 6.246 30.800", "C -6.166 -1.810 22.453", "Si -4.629 -0.921 23.085", "C -4.630 -0.925 24.970", "Si -3.091 -0.040 25.610", "C -3.095 -0.046 27.494", "Si -4.633 -0.941 28.135", "C -4.644 -0.958 29.991", "Si -6.153 -1.814 30.730", "C -7.703 0.858 22.448", "Si -6.165 1.743 23.083", "C -6.168 1.738 24.967", "Si -4.637 2.623 25.618", "C -4.635 2.614 27.508", "Si -6.167 1.734 28.178", "C -6.187 1.751 30.107", "Si -7.707 0.824 30.745", "C -3.092 -1.812 22.453", "Si -3.094 7.069 23.078", "C -3.099 7.060 24.961", "Si -0.019 -0.069 25.572", "C -0.025 -0.072 27.464", "Si -1.582 -0.927 28.177", "C -1.615 -0.936 30.075", "Si -3.164 -1.891 30.732", "C -4.629 0.854 22.451", "Si -3.093 1.743 23.080", "C -3.100 1.737 24.963", "Si -1.582 2.648 25.578", "C -1.581 2.647 27.473", "Si -3.104 1.717 28.150", "C -3.142 1.725 30.006", "Si -4.658 0.808 30.723", "C -6.161 3.520 22.453", "Si -4.624 4.408 23.088", "C -4.622 4.401 24.976", "Si -3.088 5.291 25.630", "C -3.080 5.289 27.537", "Si -4.626 4.388 28.148", "C -4.610 4.368 30.012", "Si -6.131 3.550 30.779", "Mo -1.536 4.489 33.149", "Mo -1.606 2.935 35.531", "Mo -1.747 1.350 37.758", "Mo -3.792 3.144 33.271", "Mo -3.935 1.566 35.489", "Mo -4.049 0.014 37.741", "Mo -1.754 1.369 33.360", "Mo -1.873 -0.212 35.513", "Mo -3.536 6.231 37.755", "Mo -10.494 2.235 33.328", "Mo -1.367 6.003 35.488", "Mo -1.494 4.464 37.743", "Mo -6.067 1.761 33.089", "Mo -6.221 0.268 35.469", "Mo -6.351 -1.316 37.759", "Mo -4.022 0.060 33.184", "Mo -4.173 -1.546 35.504", "Mo -5.838 4.899 37.741", "Mo -3.549 6.270 33.213", "Mo -3.678 4.692 35.442", "Mo -3.794 3.120 37.760", "Mo -8.411 0.439 33.225", "Mo -8.543 -1.077 35.513", "Mo -8.659 -2.651 37.768", "Mo -6.349 -1.330 33.289", "Mo -6.481 -2.854 35.509", "Mo -8.141 3.560 37.766", "Mo -5.945 3.337 35.499", "Mo -6.094 1.789 37.754", "Mo -8.673 -2.629 33.288", "Mo -8.778 -4.199 35.566", "Mo -10.464 2.229 37.757", "Mo -7.994 3.551 33.409", "Mo -8.265 2.007 35.504", "Mo -8.399 0.449 37.746", "Mo -5.809 4.954 33.173", "Mo -1.874 -0.217 40.012", "Mo -3.537 6.217 42.269", "Mo -3.669 4.653 44.526", "Mo -3.797 3.098 46.781", "Mo -4.178 -1.551 40.018", "Mo -5.845 4.884 42.269", "Mo -5.977 3.320 44.526", "Mo -6.105 1.765 46.781", "Mo -3.669 4.669 40.006", "Mo -3.793 3.107 42.271", "Mo -3.925 1.543 44.526", "Mo -4.054 -0.012 46.781", "Mo -1.611 2.895 40.013", "Mo -1.744 1.331 42.270", "Mo -1.874 -0.234 44.526", "Mo -3.541 6.207 46.781", "Mo -6.481 -2.883 40.012", "Mo -8.156 3.549 42.271", "Mo -8.285 1.987 44.526", "Mo -8.414 0.433 46.781", "Mo -5.969 3.334 40.020", "Mo -6.104 1.776 42.268", "Mo -6.234 0.210 44.526", "Mo -6.362 -1.344 46.781", "Mo -3.922 1.558 40.013", "Mo -4.051 -0.004 42.269", "Mo -4.182 -1.566 44.526", "Mo -5.849 4.875 46.781", "Mo -8.795 -4.210 40.019", "Mo -10.464 2.215 42.269", "Mo -1.361 5.985 44.526", "Mo -1.489 4.431 46.781", "Mo -8.281 2.005 40.010", "Mo -8.408 0.439 42.269", "Mo -8.542 -1.122 44.526", "Mo -8.670 -2.677 46.781", "Mo -6.226 0.225 40.009", "Mo -6.361 -1.335 42.269", "Mo -6.490 -2.899 44.526", "Mo -8.157 3.542 46.781", "Mo -1.355 6.003 40.016", "Mo -1.487 4.441 42.267", "Mo -1.617 2.876 44.526", "Mo -1.745 1.321 46.781", "Mo -8.539 -1.100 40.009", "Mo -8.667 -2.671 42.269", "Mo -8.798 -4.232 44.526", "Mo -10.465 2.209 46.781", "Cl -0.081 1.755 29.884"]}, "notes_on_the_results": {"warnings": ["At the interface r²SCAN puts Cl 1.30 eV lower in place of Mo, so the main values aren't those of its lowest site.", "In r²SCAN the fit leaves Mo under a mean pressure of 4.3 GPa, which can move a misfitting dopant's energy there by tenths of an eV from a relaxed film's.", "The clean cell has a built-in field, so its band edges are followed to the boundary, and in r²SCAN its barriers change by 0.02 eV for each Å by which that is placed differently.", "Inside Mo, r²SCAN puts Cl 2.96 eV lower in place of Mo, so the main value from there isn't counted from its lowest site."]}, "run_times": ["r²SCAN relaxation in our DFT code, 61 runs (294 to 295 atoms): 379 to 3,072 s each on 16 vCPUs (AMD EPYC).", "search of the dopant's sites with the learned potential PET-MAD (294 atoms): 1,184 s on 16 vCPUs (Intel Xeon).", "r²SCAN single point in our DFT code, 14 runs (1 to 295 atoms): 9 to 799 s each on 16 vCPUs (AMD EPYC).", "r²SCAN relaxation in our DFT code, 6 runs (295 atoms): 703 to 3,056 s each on 32 vCPUs (AMD EPYC).", "r²SCAN single point in our DFT code, 11 runs (294 to 295 atoms): 409 to 914 s each on 32 vCPUs (AMD EPYC).", "run in our DFT code that needed a larger machine, 5 runs (295 atoms): 784 to 1,807 s each on 60 vCPUs (Intel Xeon).", "r²SCAN single point in our DFT code (295 atoms): 1,822 s on 60 vCPUs (Intel Xeon).", "HSE06 single point in our DFT code, 10 runs (294 to 295 atoms): 381 to 533 s each on 32 vCPUs (AMD EPYC).", "HSE06 single point in our DFT code (1 atoms): 19 s on 16 vCPUs (AMD EPYC).", "r²SCAN band edges of a bulk crystal in our DFT code, 2 runs (8 atoms): 7 s each on 16 vCPUs (AMD EPYC).", "HSE06 single point in our DFT code (294 atoms): 458 s on 60 vCPUs (Intel Xeon).", "HSE06 band edges of a bulk crystal in our DFT code (8 atoms): 13 s on 16 vCPUs (AMD EPYC)."]}